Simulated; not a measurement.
{"formula": "K4SmNp3O12", "space_group": "P-1", "property": "electric field gradients and quadrupole couplings", "method": {"name": "r²SCAN+U (U = 1 eV on Np)", "program": "our DFT code", "known_error": "In our tests on 74 crystals, none a known magnet or with a U, 83 quadrupole couplings lay typically 10% from the measured ones, but small ones can be far off, and in four salts with nearly degenerate d orbitals Fe's Mössbauer splittings were mostly 1.6 to 3 times too large."}, "notes": ["The gradients are for atoms at rest. Vzz is the tensor's principal value of largest size. A coupling is the size of eQVzz/h, for the isotope's tabulated quadrupole moment Q (Stone, IAEA, INDC(NDS)-0833, 2021). A site's number counts its element's sites in the structure's order.", "Spin–orbit coupling is left out, which can move the gradients at and beside Np. In our tests it moved some heavy elements' by next to nothing, and Bi's in Bi₂Se₃ by over half.", "The gradients are those of the magnetic state, whose order, uneven filling of the orbitals or slight distortion can give a site a gradient or an asymmetry that the structure's symmetry forbids. Where it makes a site's atoms differ, the largest is given. An NQR line leaves out the hyperfine field of that order, which would split it.", "Any hyperfine field from the 4f moments of Sm is left out.", "The remaining notes are on the crystal's structure and ground state.", "The crystal's structure is within 0.1 Å of space group C2/m.", "Sm is calculated as trivalent, with its 4f electrons held in the core, so their moment and levels are left out. Its PAW file is pslibrary's, regenerated with an added f projector that was set by agreement with VASP.", "Sm's empty 4f level may really lie below the conduction band, and narrow the gap.", "The ground state's moments on neptunium are the spins alone, without the orbital moments that spin–orbit coupling brings. The real moments on neptunium, and their order, may be quite different, or they may vanish.", "VASP's runs for spin–orbit coupling didn't start from the ground state's filling of the orbitals, and with a U they may have ended in others.", "The ground state's values with spin–orbit coupling are our DFT code's without it, plus the changes that VASP finds in r²SCAN+U, since our DFT code can't add it with our PAW files that hold 4f electrons in the core.", "r²SCAN+U can choose the wrong magnetic order, or give one to a crystal that really has none.", "With a U, an order of the f orbitals can distort a crystal far more than it really does."], "caution": "Some of these results are doubtful; see the notes after them.", "structure": {"cell": {"a": 7.431, "b": 7.439, "c": 7.442, "alpha": 109.66, "beta": 109.33, "gamma": 109.31}, "sites": [["K", "1a", 0, 0, 0], ["K", "1e", 0.5, 0.5, 0], ["K", "1f", 0.5, 0, 0.5], ["K", "1g", 0, 0.5, 0.5], ["Sm", "1b", 0, 0, 0.5], ["Np", "1c", 0, 0.5, 0], ["Np", "1d", 0.5, 0, 0], ["Np", "1h", 0.5, 0.5, 0.5], ["O", "2i", 0.0036, 0.7251, 0.2382], ["O", "2i", 0.26, 0.4936, 0.2532], ["O", "2i", 0.2607, 0.7673, 0.0071], ["O", "2i", 0.2676, 0.007, 0.7747], ["O", "2i", 0.2678, 0.2623, 0.4946], ["O", "2i", 0.4863, 0.7434, 0.7428]], "relaxed_in": "r²SCAN+U (U = 1 eV on Np)", "starting_structure": "a calculated one from the Alexandria database"}, "values": {"sites": {"K1": {"Vzz_1e21_V_per_m2": 0.95, "asymmetry": 0.2, "Vzz_axis": "at 53° to its shortest bond (to O)", "isotope": "39K", "quadrupole_coupling_size_MHz": 1.39, "highest_NQR_line_MHz": 0.698}, "K2": {"Vzz_1e21_V_per_m2": 0.9, "asymmetry": 0.55, "Vzz_axis": "at 80° to its shortest bond (to O)", "isotope": "39K", "quadrupole_coupling_size_MHz": 1.32, "highest_NQR_line_MHz": 0.691}, "K3": {"Vzz_1e21_V_per_m2": 0.76, "asymmetry": 0.61, "Vzz_axis": "at 50° to its shortest bond (to O)", "isotope": "39K", "quadrupole_coupling_size_MHz": 1.11, "highest_NQR_line_MHz": 0.588}, "K4": {"Vzz_1e21_V_per_m2": -0.85, "asymmetry": 0.89, "Vzz_axis": "towards a neighbouring O", "isotope": "39K", "quadrupole_coupling_size_MHz": 1.25, "highest_NQR_line_MHz": 0.701}, "Sm": {"Vzz_1e21_V_per_m2": null}, "Np1": {"Vzz_1e21_V_per_m2": null}, "Np2": {"Vzz_1e21_V_per_m2": null}, "Np3": {"Vzz_1e21_V_per_m2": null}, "O1": {"Vzz_1e21_V_per_m2": 1.92, "asymmetry": 0.03, "isotope": "17O", "quadrupole_coupling_size_MHz": 1.19, "highest_NQR_line_MHz": 0.356}, "O2": {"Vzz_1e21_V_per_m2": 3.25, "asymmetry": 0.08, "isotope": "17O", "quadrupole_coupling_size_MHz": 2.01, "highest_NQR_line_MHz": 0.602}, "O3": {"Vzz_1e21_V_per_m2": 3.35, "asymmetry": 0.21, "isotope": "17O", "quadrupole_coupling_size_MHz": 2.07, "highest_NQR_line_MHz": 0.617}, "O4": {"Vzz_1e21_V_per_m2": 2.74, "asymmetry": 0.33, "isotope": "17O", "quadrupole_coupling_size_MHz": 1.7, "highest_NQR_line_MHz": 0.499}, "O5": {"Vzz_1e21_V_per_m2": 2.74, "asymmetry": 0.31, "isotope": "17O", "quadrupole_coupling_size_MHz": 1.7, "highest_NQR_line_MHz": 0.5}, "O6": {"Vzz_1e21_V_per_m2": 3.93, "asymmetry": 0.01, "isotope": "17O", "quadrupole_coupling_size_MHz": 2.43, "highest_NQR_line_MHz": 0.73}}}, "ground_state": {"method": "r²SCAN+U", "program": "our DFT code", "energy_above_hull_meV_per_atom": 5, "magnetic_order_without_4f_moments": "ferrimagnetic", "kind_of_order_is_decided_in_this_method": false}, "notes_on_the_results": {"notes": ["In 10²¹ V/m², Vzz comes out as +2.23 (asymmetry 0.10) at Sm. That isn't given as a value, since the 4f electrons are frozen as a round shell, which leaves out their own gradient.", "In 10²¹ V/m², Vzz comes out as +9.74 (asymmetry 0.27) at Np1, +9.12 (asymmetry 0.63) at Np2 and +9.77 (asymmetry 0.67) at Np3. That isn't given as a value, since the f shell may be partly filled, and this calculation can't be relied on for which of its orbitals are filled.", "Where the asymmetry is near 1, Vzz's sign and axis say little.", "The remaining notes are on the crystal's structure and ground state.", "The crystal's relaxation began in space group Im-3m with 20 atoms in the primitive cell, and didn't keep that symmetry.", "The magnetic order is undecided, since the lowest states are too close to rank with confidence.", "The gap depends on the order: in r²SCAN+U and on the same k-points, another state, with opposed spins and no net moment, has a gap that is 0.06 eV wider.", "The electrons with a U may settle in several states, and this is the lowest that a search found in this cell."]}, "run_times": {"this_property": ["Our DFT code, r²SCAN+U single point with electric field gradients (20 atoms, 144 k-points, spin-polarised): 37 s on 16 vCPUs (AMD EPYC)."]}}